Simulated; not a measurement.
{"formula": "(NH4)2NaInF6", "space_group": "Fm-3m", "property": "Seebeck coefficient against doping and temperature", "of": {"carriers": "holes"}, "method": {"name": "Boltzmann equation at a constant relaxation time, on r²SCAN's bands with spin–orbit coupling", "program": "The DFT code and BoltzTraP2 26.3.1", "known_error": "In our only tests with gaps over 1 eV in r²SCAN, on three oxides and TiCoSb, whose gaps reach 2.2 eV, it fell short of all 14 measured coefficients, typically by a third."}, "notes": ["BoltzTraP2 interpolated the bands from 51 k-points that symmetry leaves distinct, and misses further points near the edges by about 3 meV.", "Each mass is that of one parabolic band with as many holes and the same conductivity or Seebeck coefficient.", "While one sign of carrier conducts, the coefficient depends on how the relaxation time changes with energy, and not on its length. The second set of values has scattering in proportion to the density of states, which in doped crystals missed measurements by more, nearly always falling short, and sometimes had the wrong sign.", "Doping only moves the Fermi level in the static crystal's bands, which is crude at 10²¹ per cm³. Phonon drag and polarons are left out, and whether the crystal can be so doped or so heated isn't calculated.", "The remaining notes are on the crystal's structure and ground state.", "The gap in r²SCAN is typically 20 to 30% too narrow, by our tests."], "caution": "Some of these results are doubtful; see the notes after them.", "structure": {"cell": {"a": 8.571}, "sites": [["Na", "4a", 0, 0, 0], ["In", "4b", 0.5, 0.5, 0.5], ["N", "8c", 0.25, 0.25, 0.25], ["H", "32f", 0.1812, 0.1812, 0.1812], ["F", "24e", 0.2569, 0, 0]], "relaxed_in": "r²SCAN", "starting_structure": "a calculated one from the Materials Project"}, "values": {"net_doping_per_cm3": [1e+18, 1e+19, 1e+20, 1e+21], "seebeck_coefficient_microvolt_per_K": {"300 K": [885, 687, 488, 290], "600 K": [933, 735, 537, 338], "900 K": [957, 759, 560, 362]}, "seebeck_coefficient_with_scattering_by_density_of_states_microvolt_per_K": {"300 K": [871, 673, 475, 284], "600 K": [947, 748, 550, 352], "900 K": [968, 770, 572, 373]}, "conductivity_over_relaxation_time_1e18_per_ohm_m_s": {"300 K": [0.0027, 0.027, 0.27, 2.6], "600 K": [0.0022, 0.022, 0.22, 2.2], "900 K": [0.0019, 0.019, 0.19, 1.9]}, "fermi_level_below_the_valence_band_top_eV": {"300 K": [-0.21, -0.15, -0.09, -0.03], "600 K": [-0.47, -0.35, -0.23, -0.11], "900 K": [-0.73, -0.56, -0.38, -0.2]}, "conductivity_mass_in_electron_masses": {"300 K": [10, 10, 10, 11], "600 K": [13, 13, 13, 13], "900 K": [15, 15, 15, 15]}, "seebeck_mass_in_electron_masses": {"300 K": [21, 21, 21, 20], "600 K": [15, 15, 15, 15], "900 K": [12, 12, 12, 12]}, "highest_power_factor_over_relaxation_time_1e10_W_per_m_K2_s": {"300 K": 22, "600 K": 25, "900 K": 25}, "doping_at_that_power_factor_per_cm3": {"300 K": 1e+21, "600 K": 1e+21, "900 K": 1e+21}, "seebeck_coefficient_at_that_power_factor_microvolt_per_K": {"300 K": 290, "600 K": 338, "900 K": 362}, "gap_of_these_bands_eV": 6.17}, "ground_state": {"method": "r²SCAN", "program": "dft", "energy_above_hull_meV_per_atom": 7, "magnetic_order": "none"}, "notes_on_the_results": {"notes": ["The holes are so heavy that they may hop rather than move in bands, which the calculation assumes.", "The bands have a gap of 6.17 eV, against a gap of 6.18 eV without spin–orbit coupling.", "Within 0.3 eV of their top, the valence bands have maxima at L (4 valleys), at Γ (one valley, shared by 2 bands), at L (4 valleys, 0.03 eV lower), at Γ (one valley, 0.03 eV lower) and further off at other points. Valleys with a barrier of under 15 meV between them count as one.", "The highest power factor is sought among the dopings of 10¹⁷ to 10²¹ per cm³ that give the coefficient the carriers' own sign, and leave the Fermi level within 0.5 eV of the gap. At 300, 600 and 900 K it is still rising at one of those limits."]}, "run_times": {"this_property": ["r²SCAN+SOC single point with band energies, 3 runs (18 atoms, 4×4×4 k-mesh): from 4 s (bands at 16 k-points) to 21 s (bands at 57 k-points) on 16 vCPUs, summing to 34 s.", "BoltzTraP2, band interpolation and Boltzmann transport (18 atoms, 15 bands, 51 irreducible k-points): 9 s on 4 vCPUs (AMD EPYC).", "BoltzTraP2, band interpolation and search for valleys (18 atoms, 15 bands, 51 irreducible k-points): 4 s on 4 vCPUs (AMD EPYC).", "Together these used 9.9 vCPU-minutes."]}}